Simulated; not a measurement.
{"formula": "TaFeIr2", "space_group": "P4/mmm", "property": "electric field gradients and quadrupole couplings", "method": {"name": "r²SCAN", "program": "dft", "known_error": "These runs use the DFT code's usual PAW data, as the ground state did."}, "notes": ["The gradients are for atoms at rest. Vzz is the tensor's principal value of largest size. A coupling is the size of eQVzz/h, for the isotope's tabulated quadrupole moment Q (Stone, IAEA, INDC(NDS)-0833, 2021).", "Spin–orbit coupling is left out, which can move the gradients at and beside Ta and Ir. In our tests it moved some heavy elements' by next to nothing, and Bi's in Bi₂Se₃ by over half.", "The gradients are those of the magnetic state, whose order, uneven filling of the orbitals or slight distortion can give a site a gradient or an asymmetry that the structure's symmetry forbids. Where it makes a site's atoms differ, the largest is given. An NQR line leaves out the hyperfine field of that order, which would split it.", "The remaining notes are on the crystal's structure and ground state.", "r²SCAN puts the magnetic metals Cr, Fe and Co too low in energy beside many of their compounds, so one that has been made can seem unstable, most of all where that element is among its competing phases.", "r²SCAN can give a metal moments that are too large, or that the real one lacks, and can choose the wrong order."], "caution": "Some of these results are doubtful; see the notes after them.", "values": {"sites": {"Ta": {"Vzz_1e21_V_per_m2": -5.91, "asymmetry": 0.0, "isotope": "181Ta", "quadrupole_coupling_size_MHz": 453, "highest_NQR_line_MHz": 97.1}, "Fe": {"Vzz_1e21_V_per_m2": 8.61, "asymmetry": 0.0}, "Ir": {"Vzz_1e21_V_per_m2": 14.1, "asymmetry": 0.29, "Vzz_axis": "along c", "isotope": "191Ir", "quadrupole_coupling_size_MHz": 278, "highest_NQR_line_MHz": 141}}}, "structure": {"cell": {"a": 3.955, "c": 3.686}, "sites": [["Ta", "1a", 0, 0, 0], ["Fe", "1c", 0.5, 0.5, 0], ["Ir", "2e", 0, 0.5, 0.5]], "relaxed_in": "r²SCAN", "starting_structure": "a calculated one from the Alexandria database"}, "ground_state": {"method": "r²SCAN", "program": "dft", "energy_above_hull_meV_per_atom": 18, "magnetic_order": "antiferromagnetic"}, "notes_on_the_results": {"notes": ["By Löwdin's projections in the DFT code, Ir's d orbitals hold 8.00 electrons, and dxy + dx²−y² − (dxz + dyz)/2 − dz² is −0.01, with z along the axis of Vzz. These counts move charge from anions to cations, so they compare only between sites with like neighbours, and to about 0.03 electron. A positive imbalance makes Vzz more positive, but uneven p orbitals, which aren't counted, often outweigh it.", "The gradient at Ir is less sure than the known error says.", "At Ta and Fe, a coarser mesh of k-points may change the gradient by up to a quarter, or by 0.04 × 10²¹ V/m² where it is small."]}, "run_times": {"this_property": ["r²SCAN single point with electric field gradients (8 atoms, 3,388 k-points, spin-polarised): 35 s on 16 vCPUs (Intel Xeon).", "r²SCAN single point with electric field gradients on a coarser k-mesh as a check (8 atoms, 1,536 k-points, spin-polarised): 2.0 min on 4 vCPUs (Intel Xeon).", "r²SCAN single point (8 atoms, 784 k-points, spin-polarised): 78 s on 4 vCPUs (AMD EPYC).", "Together these used 23 vCPU-minutes."]}}